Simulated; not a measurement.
{"formula": "Cs2MgCl4", "space_group": "Pnma", "property": "relaxed structure and formation energy", "method": {"name": "r²SCAN+rVV10", "program": "dft", "known_error": "On compounds with a large volume per atom in our tests, it missed measured formation enthalpies by 0.06 eV per atom and volumes by 1.7% on average. Its competing phases and elements may have used one too. Put on one zero, their energies agreed within 0.13 meV per atom in nine of ten, but about one magnetic run in fifty ended in another state."}, "notes": ["A learned potential took the relaxation's first steps, and DFT finished it. No distortion of lower symmetry was looked for, except any that an order of spins or orbitals brings, so the crystal may be unstable against one.", "The hull is built from a list of measured and predicted phases of these elements, in the same method. Most of those were relaxed by a learned potential and then loosely by DFT, which in a few left the potential's cell as it was.", "A label such as Cs1 counts that element's sites, in the structure's order.", "The formation energy is relative to bcc Cs, hcp Mg and Cl₂ molecules.", "A real form can lie above another if it is made at high pressure or temperature. DFT can also misrank two forms, as r²SCAN puts rutile above anatase, and hcp Co above bcc.", "The gap of a halide in r²SCAN+rVV10 is typically 25 to 35% too narrow, by our tests."], "structure": {"cell": {"a": 9.783, "b": 7.346, "c": 12.96}, "sites": [["Cs", "4c", 0.0234, 0.25, 0.1749], ["Cs", "4c", 0.3628, 0.25, 0.9046], ["Mg", "4c", 0.2673, 0.25, 0.5776], ["Cl", "4c", 0.0032, 0.25, 0.9015], ["Cl", "4c", 0.1881, 0.25, 0.4087], ["Cl", "8d", 0.1722, -0.0049, 0.6534]], "relaxed_in": "r²SCAN+rVV10", "before_relaxation": {"source": "a measured one from the Crystallography Open Database", "space_group": "Pnma", "cell": {"a": 9.777, "b": 7.514, "c": 13.234}, "sites": [["Cs", "4c", 0.0181, 0.25, 0.1822], ["Cs", "4c", 0.3615, 0.25, 0.9049], ["Mg", "4c", 0.2713, 0.25, 0.577], ["Cl", "4c", 0.0055, 0.25, 0.9108], ["Cl", "4c", 0.1858, 0.25, 0.4144], ["Cl", "8d", 0.1806, 0.0025, 0.6549]]}}, "values": {"formation_energy_eV_per_atom": -2.319, "energy_above_hull_meV_per_atom": 30, "cohesive_energy_eV_per_atom": 3.55, "band_gap_eV": 5.78, "gap_is_direct": true, "least_direct_gap_eV": 5.78, "density_g_per_cm3": 3.08, "volume_Å3_per_atom": 33.26, "magnetic_order": "none", "dimensions_of_bonding": 3, "is_polar": false, "nearest_neighbours_Å": {"Mg–Cl": 2.31, "Cs–Cl": 3.43}, "neighbours": {"Cs1": "9 Cl at 3.43 to 3.81 Å", "Cs2": "11 Cl at 3.52 to 4.20 Å and 1 Mg at 3.96 Å", "Mg": "4 Cl (2 at 2.31 and 2 at 2.32 Å) [MgCl₄ tetrahedron, angles 105 to 116°]", "Cl1": "1 Mg at 2.32 Å and 5 Cs at 3.52 to 4.20 Å", "Cl2": "1 Mg at 2.32 Å and 5 Cs at 3.43 to 4.00 Å", "Cl3": "1 Mg at 2.31 Å and 5 Cs (4 at 3.44 to 3.71 and 1 at 4.19 Å)"}, "lowest_mixture_of_other_formulas": [{"formula": "CsMgCl3", "space_group": "P6_3/mmc", "share_of_atoms": 0.714, "formation_energy_eV_per_atom": -2.352, "structure_is_from": "the Materials Project"}, {"formula": "CsCl", "space_group": "Pm-3m", "share_of_atoms": 0.286, "formation_energy_eV_per_atom": -2.341, "structure_is_from": "the Materials Project"}], "energy_above_that_mixture_meV_per_atom": 30}, "measured": ["Measured at an unlisted temperature: a = 9.777 Å, b = 7.514 Å and c = 13.234 Å (Gibbons et al., Canadian Journal of Chemistry 53, 114, 1975; COD 1521064). The relaxed volume is 4.2% smaller. In the measured cell, the relaxed fractional coordinates put every atom within 0.13 Å of its measured place.", "Measured: volume 34.72 Å³/atom (diffraction)."], "notes_on_the_results": {"notes": ["Another structure of this formula, one built by analogy with a form of Cs₂CaCl₄, in space group I4/mmm, lies 28 meV per atom below the crystal. That structure has a formation energy of −2.348 eV per atom and 30.9 Å³ per atom, and is listed with 7 atoms in its primitive cell. On its own mesh of k-points, that structure's gap is 5.6 eV in r²SCAN+rVV10.", "No moments survive from a start with parallel spins.", "The band gap is direct, at Γ. The valence bands are as high at a point near k = (0.33, 0, 0), to within 0.01 eV. Here k is in the reciprocal axes of the conventional cell."]}, "run_times": {"relaxation_and_ground_state": ["The learned potential PET-MAD, first guess at the structure, which DFT may not use (28 atoms): 14 s on 4 vCPUs (AMD EPYC).", "r²SCAN+rVV10 single point, 2 runs (28 atoms): 14 s (12 k-points, spin-polarised) and 18 s (54 k-points) on 16 vCPUs (AMD EPYC).", "r²SCAN+rVV10 relaxation (28 atoms, 12 k-points, 5 steps): 10 s on 16 vCPUs (AMD EPYC).", "r²SCAN+rVV10 single point with band energies, 2 runs (28 atoms, 12 k-points): 16 s (bands at 11 k-points) and 23 s (bands at 48 k-points) on 16 vCPUs (AMD EPYC).", "Together these used 23 vCPU-minutes."]}}